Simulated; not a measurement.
{"formula": "Ba4La2Cu6O13", "space_group": "Fmmm", "property": "electric field gradients and quadrupole couplings", "method": {"name": "r²SCAN+U (U = 3 eV on Cu)", "program": "dft", "known_error": "In our tests on 74 crystals, none a known magnet or with a U, 83 quadrupole couplings lay typically 10% from the measured ones, but small ones can be far off, and in four salts with nearly degenerate d orbitals Fe's Mössbauer splittings were mostly 1.6 to 3 times too large."}, "notes": ["The gradients are for atoms at rest. Vzz is the tensor's principal value of largest size. A coupling is the size of eQVzz/h, for the isotope's tabulated quadrupole moment Q (Stone, IAEA, INDC(NDS)-0833, 2021). A site's number counts its element's sites in the structure's order.", "The gradients are those of the magnetic state, whose order, uneven filling of the orbitals or slight distortion can give a site a gradient or an asymmetry that the structure's symmetry forbids. Where it makes a site's atoms differ, the largest is given. An NQR line leaves out the hyperfine field of that order, which would split it.", "The remaining notes are on the crystal's structure and ground state.", "In our tests on ten oxides and oxychlorides of divalent Cu, the gap in r²SCAN with a U missed measured ones by 0.4 eV on average, and was from 1.0 too narrow to 0.4 too wide.", "r²SCAN+U can choose the wrong magnetic order, or give one to a crystal that really has none."], "caution": "The crystal's structure or ground state is in some doubt; see the notes after the results.", "values": {"sites": {"Ba": {"Vzz_1e21_V_per_m2": 9.58, "asymmetry": 0.51, "isotope": "137Ba", "quadrupole_coupling_size_MHz": 54.7, "highest_NQR_line_MHz": 28.5}, "La": {"Vzz_1e21_V_per_m2": -10.9, "asymmetry": 0.2, "isotope": "139La", "quadrupole_coupling_size_MHz": 54.1, "highest_NQR_line_MHz": 11.5}, "Cu1": {"Vzz_1e21_V_per_m2": 8.18, "asymmetry": 0.56, "Vzz_axis": "along b (towards a neighbouring O)", "isotope": "63Cu", "quadrupole_coupling_size_MHz": 43.5, "highest_NQR_line_MHz": 22.8}, "Cu2": {"Vzz_1e21_V_per_m2": -11.2, "asymmetry": 0.04, "Vzz_axis": "along c", "isotope": "63Cu", "quadrupole_coupling_size_MHz": 59.7, "highest_NQR_line_MHz": 29.8}, "O1": {"Vzz_1e21_V_per_m2": 17.6, "asymmetry": 0.39, "isotope": "17O", "quadrupole_coupling_size_MHz": 10.9, "highest_NQR_line_MHz": 3.19}, "O2": {"Vzz_1e21_V_per_m2": 10.6, "asymmetry": 0.31, "isotope": "17O", "quadrupole_coupling_size_MHz": 6.54, "highest_NQR_line_MHz": 1.92}, "O3": {"Vzz_1e21_V_per_m2": 10.8, "asymmetry": 0.31, "isotope": "17O", "quadrupole_coupling_size_MHz": 6.67, "highest_NQR_line_MHz": 1.96}, "O4": {"Vzz_1e21_V_per_m2": 10.5, "asymmetry": 0.33, "isotope": "17O", "quadrupole_coupling_size_MHz": 6.52, "highest_NQR_line_MHz": 1.92}, "O5": {"Vzz_1e21_V_per_m2": 7.34, "asymmetry": 0.19, "isotope": "17O", "quadrupole_coupling_size_MHz": 4.54, "highest_NQR_line_MHz": 1.35}}}, "structure": {"cell": {"a": 7.794, "b": 7.945, "c": 23.758}, "sites": [["Ba", "16n", 0.2427, 0, 0.0941], ["La", "8d", 0.25, 0, 0.25], ["Cu", "8h", 0, 0.2366, 0], ["Cu", "16m", 0, 0.2482, 0.3258], ["O", "4a", 0, 0, 0], ["O", "8i", 0, 0, 0.182], ["O", "8i", 0, 0, 0.3151], ["O", "16j", 0.25, 0.25, 0.1838], ["O", "16m", 0, 0.2259, 0.4245]], "relaxed_in": "r²SCAN+U (U = 3 eV on Cu)", "starting_structure": "a calculated one from the Materials Project"}, "ground_state": {"method": "r²SCAN+U", "program": "dft", "energy_above_hull_meV_per_atom": 0, "magnetic_order": "antiferromagnetic"}, "notes_on_the_results": {"notes": ["By Löwdin's projections, Cu1's d orbitals hold 9.37 electrons, and dxy + dx²−y² − (dxz + dyz)/2 − dz² is +0.14, with z along the axis of Vzz; Cu2's d orbitals hold 9.33 electrons, and dxy + dx²−y² − (dxz + dyz)/2 − dz² is −0.55, with z along the axis of Vzz. These counts move charge from anions to cations, so they compare only between sites with like neighbours, and to about 0.03 electron. A positive imbalance makes Vzz more positive, but uneven p orbitals, which aren't counted, often outweigh it.", "The remaining notes are on the crystal's structure and ground state.", "The electrons with a U may settle in several states, and this is the lowest that a search found in this cell."]}, "run_times": {"this_property": ["r²SCAN+U single point with electric field gradients (25 atoms, 100 k-points, spin-polarised): 75 s on 16 vCPUs (AMD EPYC).", "r²SCAN+U single point (25 atoms, 100 k-points, spin-polarised): 90 s on 16 vCPUs (AMD EPYC).", "Together these used 44 vCPU-minutes."]}}